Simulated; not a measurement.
{"formula": "CuRhSe4", "space_group": "C2/m", "property": "relaxed structure and formation energy", "method": {"name": "r²SCAN", "program": "dft", "known_error": "On compounds other than oxides and halides in our tests, it missed measured formation enthalpies by 0.06 eV per atom and volumes by 1.6% on average. Its competing phases and elements may have used any of our builds. Put on one zero, their energies agreed within 0.13 meV per atom in nine of ten, but about one magnetic run in fifty ended in another state."}, "notes": ["A learned potential took the relaxation's first steps, and DFT finished it. No distortion of lower symmetry was looked for, except any that an order of spins or orbitals brings, so the crystal may be unstable against one.", "The hull is built from a list of measured and predicted phases of these elements, in the same method. Most of those were relaxed by a learned potential and then loosely by DFT, which in a few left the potential's cell as it was.", "In our tests the cohesive energies of 22 transition metals missed by 0.4 eV per atom on average, and a compound carries its elements' errors in proportion.", "The states at the Fermi level are averaged over about 0.1 eV.", "A label such as Se1 counts that element's sites, in the structure's order.", "The formation energy is relative to fcc Cu, fcc Rh and trigonal Se.", "r²SCAN puts Cu's and Ag's filled d levels too high, so such a compound's gap is typically 0.6 to 1.1 eV too narrow, and can close."], "structure": {"cell": {"a": 11.587, "b": 3.704, "c": 6.598, "beta": 123.6}, "sites": [["Cu", "2a", 0, 0, 0], ["Rh", "2d", 0, 0.5, 0.5], ["Se", "4i", 0.1154, 0, 0.4221], ["Se", "4i", 0.3471, 0, 0.057]], "relaxed_in": "r²SCAN", "before_relaxation": {"source": "a calculated one from the Alexandria database", "space_group": "C2/m", "cell": {"a": 11.632, "b": 3.736, "c": 6.709, "beta": 123.95}, "sites": [["Cu", "2a", 0, 0, 0], ["Rh", "2d", 0, 0.5, 0.5], ["Se", "4i", 0.115, 0, 0.4211], ["Se", "4i", 0.347, 0, 0.0593]]}}, "values": {"formation_energy_eV_per_atom": -0.257, "energy_above_hull_meV_per_atom": 90, "cohesive_energy_eV_per_atom": 3.5, "band_gap_eV": 0.0, "states_at_fermi_level_per_eV_per_atom": 0.26, "unenhanced_sommerfeld_coefficient_mJ_per_K2_per_mol_of_atoms": 0.62, "density_g_per_cm3": 6.79, "volume_Å3_per_atom": 19.66, "magnetic_order": "none", "dimensions_of_bonding": 3, "is_polar": false, "nearest_neighbours_Å": {"Cu–Se": 2.33, "Rh–Se": 2.44}, "neighbours": {"Cu": "6 Se (2 at 2.33 and 4 at 2.73 Å, the nearest two 180° apart) [CuSe₆ octahedron, uneven bonds, angles 80 to 100°]", "Rh": "6 Se (2 at 2.44 and 4 at 2.50 Å) [RhSe₆ octahedron, angles 83 to 97°]", "Se1": "1 Cu at 2.33 Å and 2 Rh at 2.50 Å", "Se2": "1 Rh at 2.44 Å, 2 Se at 2.68 Å and 2 Cu at 2.73 Å"}, "shortest_distances_of_other_pairs_Å": {"Cu–Cu": 3.7, "Rh–Rh": 3.7, "Cu–Rh": 3.78}, "lowest_mixture_of_other_formulas": [{"formula": "Rh3Se8", "space_group": "R-3", "share_of_atoms": 0.611, "formation_energy_eV_per_atom": -0.457, "structure_is_from": "the Materials Project"}, {"formula": "CuSe", "space_group": "P-3m1", "share_of_atoms": 0.333, "formation_energy_eV_per_atom": -0.203, "structure_is_from": "our own calculations"}, {"formula": "Se", "share_of_atoms": 0.056}], "energy_above_that_mixture_meV_per_atom": 90}, "notes_on_the_results": {"notes": ["Through its 6 Se, Cu shares edges with 2 Cu and 4 Rh. Through its 6 Se, Rh shares edges with 4 Cu and 2 Rh.", "Another structure of this formula, one from Alexandria in space group P2/m, lies 83 meV per atom below the crystal. That structure has a formation energy of −0.341 eV per atom and 20.7 Å³ per atom, and is listed with 6 atoms in its primitive cell. On its own mesh of k-points, that structure's gap is zero in r²SCAN.", "No lower state came from starting with parallel or opposed spins.", "It has no gap, as the valence and conduction bands overlap, by at least 0.68 eV."]}, "run_times": {"relaxation_and_ground_state": ["The learned potential PET-MAD, first guess at the structure, which DFT may not use (6 atoms): 18 s on 4 vCPUs (AMD EPYC).", "r²SCAN single point, 9 runs (6 atoms): from 5 s (300 k-points, light settings) to 46 s (864 k-points) on 4 vCPUs, summing to 2.2 min.", "r²SCAN single point, 4 runs (12 atoms, spin-polarised, light settings): from 13 s (150 k-points) to 21 s (144 k-points) on 16 vCPUs, summing to 69 s.", "r²SCAN relaxation, 2 runs (6 atoms, 7 steps): 11 s (320 k-points) and 37 s (864 k-points) on 16 vCPUs (Intel Xeon).", "r²SCAN single point with band energies, 2 runs (6 atoms, 384 k-points): 9 s (bands at 502 k-points) and 39 s (bands at 1,864 k-points) on 16 vCPUs.", "r²SCAN single point with band energies (6 atoms, 384 k-points, bands at 33 k-points): 9 s on 4 vCPUs (AMD EPYC).", "Together these used 55 vCPU-minutes."]}}